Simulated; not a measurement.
{"formula": "Li3Tl2I5", "space_group": "C2/m", "property": "refractive index and optical absorption", "method": {"name": "r²SCAN with spin–orbit coupling, by independent particles, with the shift that would give HSE06's gap without the coupling, and without excitons, local fields or phonons", "program": "dft", "known_error": "In our tests it missed 15 measured gaps of compounds of Tl, Pb or Bi by 0.4 eV on average, mostly too low, and eight refractive indices were 4% too high."}, "notes": ["Each transition is smeared by 0.1 eV, which limits how well an onset is placed.", "In our tests on five halides of Tl or Pb, HSE06's gap with the coupling was 0.4 to 1.0 eV narrower than the measured one.", "The remaining notes are on the crystal's structure and ground state.", "Without spin–orbit coupling, the gap in r²SCAN+rVV10 of a halide of Tl or Pb is typically about 10% too narrow.", "With spin–orbit coupling a gap in r²SCAN+rVV10 is usually too narrow, so it needn't be nearer the real one than the gap without."], "structure": {"cell": {"a": 15.277, "b": 4.511, "c": 10.929, "beta": 117.93}, "sites": [["Li", "2a", 0, 0, 0], ["Li", "4i", 0.4333, 0, 0.6915], ["Tl", "4i", 0.1757, 0, 0.7441], ["I", "2d", 0, 0.5, 0.5], ["I", "4i", 0.1627, 0, 0.3015], ["I", "4i", 0.3914, 0, 0.0642]], "relaxed_in": "r²SCAN+rVV10", "starting_structure": "a calculated one, made by putting other elements into a structure from the Materials Project or the Crystallography Open Database and relaxing it with the learned potential PET-OMat"}, "values": {"refractive_index_at_long_wavelengths": 2.18, "electronic_permittivity": 4.74, "refractive_index_at_589_nm": 2.3, "refractive_index_at_589_nm_by_polarisation": {"at 24° from c": 2.28, "along b": 2.31, "at 52° from a": 2.32}, "birefringence_at_long_wavelengths": 0.032, "birefringence_at_589_nm": 0.045, "abbe_number": 12, "onset_of_direct_absorption_at_1_per_μm_eV": 3.33, "onset_above_band_gap_eV": 0.16, "onset_of_direct_absorption_at_10_per_μm_eV": 3.75, "direct_absorption_at_589_nm_per_μm": 0, "efficiency_of_an_ideal_solar_cell_0.5_μm_thick_by_direct_absorption_percent": 2.0}, "ground_state": {"method": "r²SCAN+rVV10", "program": "dft", "energy_above_hull_meV_per_atom": 9, "magnetic_order": "none"}, "notes_on_the_results": {"notes": ["Every transition is moved up by 0.28 eV, which without the coupling would make the least direct gap 3.75 eV, as in HSE06. The coupling narrows r²SCAN's least direct gap by 0.50 eV, to 2.98 eV, which the shift makes 3.26 eV. It narrows r²SCAN's band gap by 0.47 eV, and the same change turns the 3.64 eV in HSE06 into 3.17 eV.", "Some polarisation reaches 1 per μm at 3.30 eV, and at 3.41 eV all of them do, a spread of 0.12 eV. The first polarisation lies at 53° from a and the last at 28° from c, 88° apart.", "Up to 10 eV, the mean ε₂, smoothed by 0.1 eV, has peaks of 6.9 at 5.3 eV and 5.4 at 7.5 eV.", "Sunlight (AM1.5G) offers 1.1 mA/cm² above the band gap of 3.17 eV, of which a film 500 nm thick on a mirror, with no reflection at its front, absorbs 0.8 by direct transitions. With only the radiative loss of a perfect absorber with that gap, a film's efficiency would be 2.0%.", "Without the coupling, by the same functional and shift, absorption would reach 1 per μm at 3.90 eV, which is 0.26 eV above its band gap of 3.64 eV; the spread between polarisations would be 0.40 eV; the index at 589 nm would be 2.24; the Abbe number would be 15.4; a film's efficiency would be 0.2%."]}, "run_times": {"this_property": ["r²SCAN single point, 2 runs (10 atoms): 10 s (30 k-points) and 24 s (120 k-points) on 4 vCPUs (Intel Xeon).", "r²SCAN single point with band energies (10 atoms, 30 k-points, bands at 90 k-points): 10 s on 16 vCPUs (Intel Xeon).", "r²SCAN single point with band energies (10 atoms, 30 k-points, bands at 39 k-points): 30 s on 4 vCPUs (Intel Xeon).", "HSE06 single point with band energies (10 atoms, 24 k-points, bands at 4 k-points): 24 s on 16 vCPUs (Intel Xeon).", "r²SCAN+SOC single point with band energies (10 atoms, 30 k-points, with a search for the band edges over many further k-points): 9 s on 16 vCPUs (AMD EPYC).", "r²SCAN+SOC single point with independent-particle optics (10 atoms, 36 k-points, 972-point k-mesh for the optics, 236 bands): 3.5 min on 16 vCPUs (AMD EPYC).", "r²SCAN single point with independent-particle optics (10 atoms, 36 k-points, 972-point k-mesh for the optics, 118 bands): 59 s on 16 vCPUs (Intel Xeon).", "r²SCAN single point with independent-particle optics (10 atoms, 54 k-points, 118 bands, k·p interpolation between the k-points): 69 s on 4 vCPUs (Intel Xeon).", "Together these used 91 vCPU-minutes."]}}